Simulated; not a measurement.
{"formula": "K3LaBi2S6", "space_group": "C2/m", "property": "orbital make-up of the electronic states", "method": {"name": "r²SCAN+rVV10, with Löwdin's projections of the states", "program": "our DFT code", "known_error": "In our tests on 61 crystals, our DFT code and VASP agreed within 0.05 eV on a centre and 1 point on a share nine times in ten, but another choice of orbitals often changes a share by 10 to 60% of itself, and typically moves a centre by 0.1 eV, or by 0.3 for an early metal's d and 0.7 for a metal's p."}, "notes": ["Our DFT code projects the states on free atoms' orbitals, made orthogonal by Löwdin's method, and our own script averages over energy, so counts and shares are approximate.", "A shell's centre is the mean energy of the middle 80% of its filled states, over all its element's atoms, and its marks are the means around their 10% and 90% points. Its count includes its share of the bonds, so a formally empty shell has one too.", "Energies are from the valence-band top, and states are counted down to −12 eV, or −17 for K 3p, La 5d, Bi 6s, Bi 6p and S 3p. A shell may have gaps between its marks, so its centre is a mean and needn't be a level. Weight in a distant band can pull a mark far out, and the centre too.", "The shares of the highest filled and the lowest empty state are means over any states that are degenerate with them. Those within 0.3 eV can differ, since a flatter band nearby can outweigh that state.", "The rest of the states lies in shells that aren't named, such as most elements' outer s, or in no orbital, as between the atoms. Most metals' empty p shells aren't projected on, so their neighbours' counts and shares take in part of that weight.", "The d shell of La is wide enough to take in part of the neighbours' states, so its weight in the filled states can be too high.", "The f shell of La is empty in the free atom, so its count is mixed in from other states, and its weight in the filled states depends much on the projection.", "r²SCAN puts the empty f levels of La too low, so their share of the lowest empty states can be too high.", "These states are calculated without spin–orbit coupling, which would split Bi 6p.", "The remaining notes are on the crystal's structure and ground state.", "Without spin–orbit coupling, the gap in r²SCAN+rVV10 of a compound of Pb, Bi or Po can be far wider than the real one, as it is in PbTe and Bi₂Te₃.", "With spin–orbit coupling a gap in r²SCAN+rVV10 is usually too narrow, so it needn't be nearer the real one than the gap without."], "structure": {"cell": {"a": 7.21, "b": 12.488, "c": 7.691, "beta": 108.22}, "sites": [["K", "2a", 0, 0, 0], ["K", "4g", 0, 0.3327, 0], ["La", "2d", 0, 0.5, 0.5], ["Bi", "4h", 0, 0.1667, 0.5], ["S", "4i", 0.2328, 0, 0.7137], ["S", "8j", 0.2403, 0.3307, 0.7132]], "relaxed_in": "r²SCAN+rVV10", "starting_structure": "a calculated one from the Alexandria database"}, "values": {"filled_shells": {"K 3p": {"electrons_per_atom": 6.0, "centre_eV": -12.86, "lower_mark_eV": -13.0, "upper_mark_eV": -12.5}, "La 5d": {"electrons_per_atom": 1.7, "centre_eV": null, "lower_mark_eV": null, "upper_mark_eV": -0.5}, "La 4f": {"electrons_per_atom": 0.2, "centre_eV": -0.94, "lower_mark_eV": -4.3, "upper_mark_eV": -0.3}, "Bi 6s": {"electrons_per_atom": 2.0, "centre_eV": -9.38, "lower_mark_eV": -12.6, "upper_mark_eV": -2.3}, "Bi 6p": {"electrons_per_atom": 2.1, "centre_eV": null, "lower_mark_eV": null, "upper_mark_eV": -2.1}, "S 3p": {"electrons_per_atom": 4.9, "centre_eV": -1.47, "lower_mark_eV": -3.3, "upper_mark_eV": -0.5}}, "shares_within_0.3_eV_of_the_valence_band_top_percent": {"S 3p": 80, "Bi 6s": 12, "La 5d": 4, "La 4f": 1, "the rest": 3}, "shares_within_0.3_eV_of_the_conduction_band_bottom_percent": {"Bi 6p": 56, "S 3p": 20, "La 4f": 3, "La 5d": 1, "the rest": 20}, "shares_of_the_highest_filled_state_percent": {"S 3p": 83, "Bi 6s": 13, "La 4f": 1, "the rest": 3}, "shares_of_the_lowest_empty_state_percent": {"Bi 6p": 53, "S 3p": 20, "La 4f": 2, "the rest": 25}}, "ground_state": {"method": "r²SCAN+rVV10", "program": "our DFT code", "energy_above_hull_meV_per_atom": 0, "magnetic_order": "none"}, "notes_on_the_results": {"notes": ["Part of La 5d lies far down, among the s bands, which pull its lower mark down to −11.6 eV, and can pull its centre too, which comes out at −3.06 eV, so neither is given as a value.", "Part of Bi 6p lies far down, among the s bands, which pull its lower mark down to −11.1 eV, and can pull its centre too, which comes out at −3.70 eV, so neither is given as a value.", "The highest energy at which K 3p holds most of the states is −12.54 eV, with no empty range between that and the next filled states."]}, "run_times": {"this_property": ["Our DFT code, r²SCAN+rVV10 single point with density of states (12 atoms, 4×4×4 k-mesh, 648-point k-mesh for the density of states): 21 s on 16 vCPUs (AMD EPYC)."]}}